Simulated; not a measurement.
{"kind": "the pinning of a ferroelectric domain wall by a point defect", "material": "HfO₂", "phase": "the polar orthorhombic phase (Pca2₁), with its long axis a, its polar and spacer layers of oxygen stacked along b, and its polar axis c. Its non-polar parent is taken as the cubic fluorite", "condition": "a bulk crystal strained across its polar axis, by −1% in both directions, with c relaxed, as in a film", "wall": "180° wall on (010), with the tetragonal pattern kept and the polar layers in register", "domains": "B is A under the operation (−a,b,−c) about a cation's site of the cubic fluorite. The tetragonal pattern is the oxygen columns' alternating shift along a.", "route": "As the wall moves, each oxygen stays within its own tetrahedron of cations.", "defect": "a vacancy of O, neutral", "site": "at (0.25, 0.25, 0.25) of the non-polar parent's cell. The oxygen's site has 4 cation neighbours in A and 4 in B", "method": "Plane-wave PAW DFT at 0 K, with no applied field and no zero-point energy, in our DFT code, whose builds are named with the runs below. The main method is r²SCAN+rVV10, on whose forces the structures were relaxed. The periodic cell has 216 sites and two walls, and is 45 Å long. Its vectors are held at the clean cell's, midway through a step. The defect repeats every 7.3 Å along the wall, one to 53 Å², and every energy is for that area. One wall was put at 4 places, 5.0 Å apart. At each, the defect began on its own site, wherever the switching had carried that, and its diffusion wasn't searched. Deep in a domain the defect lies 14.9 Å or more from either wall. Each time DFT relaxed it, the learned potential PET-MAD then relaxed 11 shaken copies, and DFT tried the lowest other forms that it found, and those from the wall's other places, if any. PET-MAD also relaxed up to 18 starts each time with one nearby oxygen moved by about 1 Å. DFT tried up to three low forms from those, and any like forms from the other places, short of a hop, which lowered none of the structures. A wall's stated distance leaves out any slide or lean of under a fifth of a step. At its lowest place, the host's moves and any empty site count from a clean cell whose wall lies only about there, which can shift them by 0.1 Å or more. A climbing elastic band joins each place to the next. It began on the clean wall's path, and on another too where PET-MAD found a lower one from other orders of the moving rows. The values in r²SCAN, PBEsol, LDA and HSE06 are single points on the main method's structures, stretched to each one's own lattice, which tend to agree better than separate relaxations would. At this wall the LDA can favour the form halfway through a step, where it usually has no point. So its barriers, which count from a band's ends, can lie far under its highest climbs, as they did by 21 to 69% in three alloys that are rich in Zr. Our DFT code's energies are on a shifted 2×2×1 k-mesh, at a cutoff of 540 eV (510 in HSE06). Its search for lower electronic states was on for each of those points. They began as closed shells, and all of the main method's were also tested with spin.", "numerical_checks": "For 55 cases in AlN, GaN and ZnO, a cell of 1.5 or 2 times the area, with longer columns, changed 54 bindings by 0.012 eV on average (7% of their mean size, and 0.15 eV at most, though some under 0.04 eV rose by half or more), and one by 0.22 eV, or 46% (GaN's N vacancy with a charge of +3, which took another form in the wider cell). But the barrier through the defect, less the clean wall's, fell in 46 of the 47 that have one, on average by about 100% of its mean size, and in nine enough to change its sign. For three defects in PbTiO₃, at 2.25 times the area, those two changes were 27% and 87%. For six at HfO₂'s Pbca wall, at twice the area, they were 7% and 104%, and for a charged vacancy the second changed sign. At another of HfO₂'s (010) walls three bindings fell by 8 to 38%, most for a charged vacancy that had held the wall partway through a step. So barriers, and such bindings, hold only for the cell that is named. Other walls of fluorites, and the niobates, hadn't been compared so. In 16 cases VASP's bindings on the same structures differed by 4% on average. Three times as many shaken copies changed none of 15 defects in AlN, HfO₂ and PbTiO₃ by over 1 meV, but shakes can miss a lower form altogether. Only fluorites can have had such starts, and the method says if they did. ", "series": ["The 180° wall on (010), with the tetragonal pattern kept and the polar layers in register, moving so that each oxygen stays within its own tetrahedron of cations, in HfO₂, a bulk crystal strained across its polar axis, by −1% in both directions, with c relaxed, as in a film, with a defect at (0.25, 0.25, 0.25) of the non-polar parent's cell, in a supercell of 216 sites, changing the defect", "The 180° wall on (010), with the tetragonal pattern kept and the polar layers in register, moving so that each oxygen stays within its own tetrahedron of cations, in HfO₂, with a vacancy of O, neutral, at (0.25, 0.25, 0.25) of the non-polar parent's cell, changing the biaxial strain"], "lab_check": "No measured wall energy, barrier or binding energy was found for HfO₂ or ZrO₂, so these values are unchecked. Of the first twelve 180° walls calculated in Hf₀.₅Zr₀.₅O₂, the main method's lowest is the one that is locally Pbca, which is the one that has been imaged (PMC8814215). That is a weak test, since earlier calculations agree. A preprint's line scans find more La at two of HfO₂'s walls than in the domains (arXiv:2603.15041), and our mark, set beforehand, was that La paired with a vacancy binds by over 0.05 eV at more than half of the walls. It does so at four of the six that were calculated, one of them by only 0.07 eV, and the other two give no binding, since the vacancy hops. That too is weak, as it tests only a sign, and our rule for telling a hop was settled after those runs.", "frame": "The wall lies in the xy plane, with the domain A above it and B below, and a step moves it upwards, so that B grows. From the non-polar parent, A's cations are shifted against its anions towards +x, and B's towards −x, and at a 90° wall both towards +z as well. A row is a line of atoms along x.", "meanings": "The binding energy is how far the lowest of the wall's places lies below the defect deep in the domain that it prefers. It's about zero or negative for a defect that repels the wall. It's counted from the named site, and another may be far lower even in a domain. The highest climb is the largest rise from any place to a later one as the wall passes, where steps beyond those calculated are taken to have the clean barrier.", "binding_energy_eV": {"r²SCAN+rVV10": -0.002, "r²SCAN": -0.002, "PBEsol": -0.002, "LDA": -0.002, "HSE06": -0.002}, "energy_deep_in_B_less_that_deep_in_A_eV": {"r²SCAN+rVV10": 0.0, "r²SCAN": 0.001, "PBEsol": 0.0, "LDA": 0.0, "HSE06": 0.001}, "clean_wall's_barrier_eV": {"r²SCAN+rVV10": 0.213, "r²SCAN": 0.235, "PBEsol": 0.182, "LDA": 0.128, "HSE06": 0.193}, "barrier_of_the_step_through_the_defect_upwards_and_downwards_eV": {"r²SCAN+rVV10": [0.164, 0.267], "r²SCAN": [0.186, 0.286], "PBEsol": [0.147, 0.247], "LDA": [0.093, 0.191], "HSE06": [0.152, 0.254]}, "highest_climb_to_pass_the_defect_upwards_and_downwards_eV": {"r²SCAN+rVV10": [0.284, 0.284], "r²SCAN": [0.302, 0.302], "PBEsol": [0.268, 0.268], "LDA": [0.214, 0.214], "HSE06": [0.27, 0.269]}, "agreement": "Every method puts the defect's binding energy to the wall within 0.02 of zero. Every method puts the barrier of the step through the defect, as the mean of its two directions, less the clean wall's within 0.02 of zero. The methods agree on the sign of the highest climb to pass the defect, in the harder direction, less the clean wall's barrier, and span 22% of the largest value.", "as_the_wall_passes": {"states": ["defect deep in A", "wall 5.0 Å below the defect", "top of band 1", "wall 0.0 Å below the defect", "top of band 2", "wall 5.0 Å above the defect", "top of band 3", "wall 9.9 Å above the defect", "defect deep in B"], "energies_eV": {"r²SCAN+rVV10": [0.0, 0.017, 0.284, 0.12, 0.284, 0.017, 0.229, 0.002, 0.0], "r²SCAN": [0.0, 0.016, 0.302, 0.116, 0.302, 0.016, 0.249, 0.002, 0.001], "PBEsol": [0.0, 0.02, 0.268, 0.121, 0.268, 0.02, 0.2, 0.002, 0.0], "LDA": [0.0, 0.022, 0.214, 0.12, 0.213, 0.022, 0.149, 0.002, 0.0], "HSE06": [0.0, 0.016, 0.27, 0.118, 0.27, 0.016, 0.208, 0.002, 0.001]}}, "in_r²SCAN+rVV10": {"clean_wall_energy_mJ_per_m2": 465, "single_domain": {"lattice_Å": {"a": 5.179, "b": 4.967, "c": 5.076}, "tensile_stress_GPa": {"a": -5.3, "b": -5.1, "c": 0.0}, "change_of_polarisation_as_the_wall_passes_by_Berry_phases_µC_per_cm2": 114.3}, "deep_in_A": {"a vacancy of O": {"distances_of_the_nearest_counter_ions_from_the_empty_site_Å": [2.06, 2.12, 2.19, 2.23]}, "furthest_move_of_a_host_atom": "O, by 0.07 Å"}, "deep_in_B": {"a vacancy of O": {"distances_of_the_nearest_counter_ions_from_the_empty_site_Å": [2.05, 2.12, 2.19, 2.23]}, "furthest_move_of_a_host_atom": "O, by 0.07 Å"}, "at_the_lowest_of_the_wall's_places": {"a vacancy of O": {"distances_of_the_nearest_counter_ions_from_the_empty_site_Å": [2.05, 2.11, 2.19, 2.23]}, "furthest_move_of_a_host_atom": "O, by 0.06 Å"}}, "from_the_last_filled_level_to_the_first_empty_one_on_the_k-mesh_deep_in_A_deep_in_B_and_at_the_lowest_place_eV": {"r²SCAN+rVV10": [2.14, 2.14, 2.14], "HSE06": [2.8, 2.8, 2.79], "with_the_walls_and_no_defect": {"r²SCAN+rVV10": 5.06, "HSE06": 6.19}}, "structure_in_r²SCAN+rVV10": {"about": "The atoms within 3.9 Å of the defect at the lowest of the wall's places, in Å from it.", "atoms": ["Hf -1.239 -1.363 -0.911", "Hf 1.227 -1.072 1.347", "Hf -1.255 1.176 1.363", "Hf 1.290 1.557 -0.949", "O 0.583 0.676 2.298", "O 2.480 0.125 -0.004", "O -2.481 0.141 -0.018", "O 0.002 2.543 0.395", "O -0.002 -2.587 0.427", "O 0.619 -1.861 -1.862", "O 0.560 0.681 -2.602", "O -1.992 -0.548 2.348", "O -1.944 -0.551 -2.635", "O -1.966 2.051 -1.915", "O -2.530 -2.440 0.429", "O 2.542 -2.460 0.428", "O 0.571 -1.907 3.067", "O -2.534 2.719 0.428", "O 2.546 2.739 0.429", "O 0.581 3.295 -1.910"]}, "run_times": ["r²SCAN+rVV10 relaxation of the unit cell in our DFT code, with starts or steps proposed by the learned potential PET-MAD, and its Berry phases, 2 runs (12 atoms): 73 to 95 s each on 8 vCPUs (AMD EPYC).", "r²SCAN+rVV10 relaxations and elastic bands of a clean wall in our DFT code, with starts or steps proposed by the learned potential PET-MAD and a rough term for long-range fields (108 atoms): 9,140 s on 16 vCPUs (Intel Xeon).", "r²SCAN+rVV10 single points in our DFT code, with a search for lower electronic states, 3 runs (108 to 216 atoms): 713 to 15,416 s each on 16 vCPUs (AMD EPYC, Intel Xeon 6975P-C).", "r²SCAN+rVV10 relaxations and elastic bands of the clean wall in the defect's cell, in our DFT code, with starts or steps proposed by the learned potential PET-MAD (216 atoms): 5,732 s on 32 vCPUs (Intel Xeon).", "r²SCAN+rVV10 relaxations of the defect with the wall at one place, in our DFT code, with starts or steps proposed by the learned potential PET-MAD, 6 runs (215 atoms): 435 to 954 s each on 16 vCPUs (AMD EPYC, Intel Xeon).", "r²SCAN+rVV10 relaxations in our DFT code, where the defect's forms at the wall's places differed, from each other's: 6 s on 16 vCPUs (Intel Xeon).", "a search by the learned potential PET-MAD for forms of the defect with one anion moved far, and r²SCAN+rVV10 relaxations in our DFT code of any low ones, 6 runs (215 atoms): 895 to 1,415 s each on 16 vCPUs (AMD EPYC, Intel Xeon).", "r²SCAN+rVV10 elastic bands of one step of the wall, in our DFT code, with starts or steps proposed by the learned potential PET-MAD, 3 runs (215 atoms): 2,806 to 3,590 s each on 16 vCPUs (AMD EPYC, Intel Xeon).", "r²SCAN relaxation of the unit cell in our DFT code, with starts or steps proposed by the learned potential PET-MAD, and its Berry phases, 2 runs (12 atoms): 61 to 95 s each on 8 vCPUs (AMD EPYC).", "r²SCAN single points in our DFT code, with a search for lower electronic states, 2 runs (215 to 216 atoms): 1,873 to 2,749 s each on 16 vCPUs (AMD EPYC).", "PBEsol relaxation of the unit cell in our DFT code, with starts or steps proposed by the learned potential PET-MAD, and its Berry phases, 2 runs (12 atoms): 63 to 70 s each on 8 vCPUs (AMD EPYC).", "PBEsol single points in our DFT code, with a search for lower electronic states, 2 runs (215 to 216 atoms): 318 to 2,529 s each on 16 vCPUs (AMD EPYC, Intel Xeon).", "LDA relaxation of the unit cell in our DFT code, with starts or steps proposed by the learned potential PET-MAD, and its Berry phases, 2 runs (12 atoms): 55 to 97 s each on 8 vCPUs (AMD EPYC).", "LDA single points in our DFT code, with a search for lower electronic states, 2 runs (215 to 216 atoms): 894 to 1,158 s each on 16 vCPUs (AMD EPYC, Intel Xeon).", "HSE06 relaxation of the unit cell in our DFT code, with starts or steps proposed by the learned potential PET-MAD, 2 runs (12 atoms): 63 to 91 s each on 8 vCPUs (AMD EPYC).", "HSE06 single points in our DFT code, with a search for lower electronic states (216 atoms): 6,193 s on 32 vCPUs (Intel Xeon).", "HSE06 single points in our DFT code, with a search for lower electronic states (215 atoms): 318 s on one H100."]}